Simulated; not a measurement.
{"material": "amorphous Lu₂O₃ on Ge", "family": "amorphous insulators on silicon, germanium and other cubic channels", "design": {"channel": "Ge", "host": "Lu", "guest": null, "share": 0.3, "nitrogen": 0}, "what": "one periodic stack of amorphous Lu₂O₃ and Ge(001), with two interfaces", "formula": "Lu48Ge88O88", "method": "A stack is periodic, with two abrupt interfaces on Ge(001), and has no native oxide, interlayer, hydrogen or fixed charge. The insulator has just enough extra anions to take the electrons of the faces' cut bonds. The insulator was melted and quenched between the faces by the learned potential PET-MAD, with every mass set to 25 u, under restraints that keep the channel whole, its back bonds free of anions, the anions apart and the film unpolarised. Then r²SCAN relaxed it for up to about eight steps at one k-point, with the channel's inner planes held, and lined up the two sides by the potentials at their atoms. The insulator's edges are medians over 6 cells of the glass alone, which PET-MAD quenched and r²SCAN relaxed. They are from PBE0 with 1/ε∞ of exact exchange, in one snapshot of PET-MAD's zero-point and 300 K vibrations. The channel's edges are HSE06's at r²SCAN's lattice, with the valence edge raised as spin–orbit coupling raises r²SCAN's. The code is our DFT code, but for the channel's lattice and spin–orbit shift and the glass's ε∞, which are VASP's.", "check_against_measurements": {"summary": "This method failed its check, against internal photoemission from one group on 12 channels and photoemission from seven groups on silicon. Between channels, a change in the insulator's conduction edge over the channel's valence edge was 0.68 eV off (root mean square), where 0.5 was allowed and predicting no change gives 0.70. A change of insulator was 0.69 eV off for electrons, against 0.64, and 0.87 for holes, against 0.92. Without silica, both were about twice as far off as predicting no change. Against internal photoemission, the conduction edges of insulators other than silica lay 0.5 eV too low on silicon, on average, and 0.5 eV too high on germanium. Barriers for holes were 0.7 eV too high on average, and Al₂O₃'s and HfO₂'s on silicon 0.9 to 2.3 eV too high. Nine of the alloy channels weren't compared, SiGe among them. The channel's gap, which the barrier for electrons subtracts, is unchecked, as are the density, the permittivity and the bonds.", "properties": {}}, "caveats": ["The potential feels no long-range field, and it sets where the ions near the interface end up, and so the interface's dipole. Melting eight pairs again in r²SCAN moved their mean barriers by up to 0.7 eV, and the standard errors leave that out.", "A stack has a gap if r²SCAN gives it over 0.3 eV at its one k-point. The others are averaged in, and the mean is unsound if they are the majority.", "By our own rule, a cell is partly crystallised if its cations' strongest Bragg peak is over half a perfect crystal's. Glassy ones have 0.15 to 0.4 of it, and some lie between.", "The hybrid's gaps of these glasses can miss those of real films by about 2 eV either way. Silica's is 9.9 eV against a measured 8.9 (Afanas'ev and Stesmans, 2000)."], "this_stack": {"electron_barrier_ev": 1.79, "hole_barrier_ev": 3.087, "r2scan_gap_at_one_k_point_ev": 0.763}, "mean_of_all_stacks": {"electron_barrier_ev": 2.589, "hole_barrier_ev": 2.287, "percent_with_a_gap": 80.0}, "partly_crystallised": false, "strongest_bragg_peak_of_the_cations": 0.278, "mean_atom_of_the_channel_faces": {"bonds_to_insulator_anions": 2.188, "bonds_to_insulator_cations": 0.0, "bonds_along_the_face": 0.0, "share_with_under_four_bonds": 0.0}, "largest_force_left_ev_angstrom": 0.824, "quench_ps": 13.8, "structure_from_learned_potential": {"lattice_angstrom": [[11.361, 0.0, 0.0], [0.0, 11.361, 0.0], [0.0, 0.0, 30.88]], "sites_fractional": [["Ge", 0.9767, 0.9619, 0.4609], ["Ge", 0.2427, 0.2681, 0.4529], ["Ge", 0.9913, 0.479, 0.4464], ["Ge", 0.2598, 0.7786, 0.4564], ["Ge", 0.4697, 0.9889, 0.4627], ["Ge", 0.7681, 0.2756, 0.4524], ["Ge", 0.473, 0.4587, 0.4674], ["Ge", 0.7342, 0.7995, 0.4842], ["Ge", 0.1215, 0.3692, 0.4012], ["Ge", 0.3672, 0.1245, 0.4144], ["Ge", 0.1201, 0.875, 0.4093], ["Ge", 0.3751, 0.6188, 0.4211], ["Ge", 0.6142, 0.3759, 0.4114], ["Ge", 0.8727, 0.1137, 0.416], ["Ge", 0.6194, 0.8745, 0.4203], ["Ge", 0.858, 0.6396, 0.4199], ["Ge", 0.9913, 0.2362, 0.3655], ["Ge", 0.2472, 0.0026, 0.367], ["Ge", 0.9918, 0.7422, 0.3684], ["Ge", 0.2544, 0.506, 0.3674], ["Ge", 0.495, 0.245, 0.3678], ["Ge", 0.7437, 0.9951, 0.3701], ["Ge", 0.4998, 0.7439, 0.3722], ["Ge", 0.7504, 0.5053, 0.3692], ["Ge", 0.125, 0.125, 0.3219], ["Ge", 0.375, 0.375, 0.3219], ["Ge", 0.125, 0.625, 0.3219], ["Ge", 0.375, 0.875, 0.3219], ["Ge", 0.625, 0.125, 0.3219], ["Ge", 0.875, 0.375, 0.3219], ["Ge", 0.625, 0.625, 0.3219], ["Ge", 0.875, 0.875, 0.3219], ["Ge", 0.0, 0.0, 0.2759], ["Ge", 0.25, 0.25, 0.2759], ["Ge", 0.0, 0.5, 0.2759], ["Ge", 0.25, 0.75, 0.2759], ["Ge", 0.5, 0.0, 0.2759], ["Ge", 0.75, 0.25, 0.2759], ["Ge", 0.5, 0.5, 0.2759], ["Ge", 0.75, 0.75, 0.2759], ["Ge", 0.125, 0.375, 0.2299], ["Ge", 0.375, 0.125, 0.2299], ["Ge", 0.125, 0.875, 0.2299], ["Ge", 0.375, 0.625, 0.2299], ["Ge", 0.625, 0.375, 0.2299], ["Ge", 0.875, 0.125, 0.2299], ["Ge", 0.625, 0.875, 0.2299], ["Ge", 0.875, 0.625, 0.2299], ["Ge", 0.0, 0.25, 0.1839], ["Ge", 0.25, 0.0, 0.1839], ["Ge", 0.0, 0.75, 0.1839], ["Ge", 0.25, 0.5, 0.1839], ["Ge", 0.5, 0.25, 0.1839], ["Ge", 0.75, 0.0, 0.1839], ["Ge", 0.5, 0.75, 0.1839], ["Ge", 0.75, 0.5, 0.1839], ["Ge", 0.125, 0.125, 0.138], ["Ge", 0.375, 0.375, 0.138], ["Ge", 0.125, 0.625, 0.138], ["Ge", 0.375, 0.875, 0.138], ["Ge", 0.625, 0.125, 0.138], ["Ge", 0.875, 0.375, 0.138], ["Ge", 0.625, 0.625, 0.138], ["Ge", 0.875, 0.875, 0.138], ["Ge", 0.0081, 0.9957, 0.0901], ["Ge", 0.2531, 0.2449, 0.0909], ["Ge", 0.0037, 0.5023, 0.0908], ["Ge", 0.2459, 0.749, 0.0895], ["Ge", 0.4931, 0.0059, 0.0915], ["Ge", 0.7559, 0.2425, 0.0904], ["Ge", 0.5076, 0.4884, 0.0878], ["Ge", 0.756, 0.7404, 0.0918], ["Ge", 0.1535, 0.3998, 0.0485], ["Ge", 0.3903, 0.1399, 0.0396], ["Ge", 0.1187, 0.8682, 0.0381], ["Ge", 0.3832, 0.6266, 0.047], ["Ge", 0.6323, 0.3482, 0.0371], ["Ge", 0.8974, 0.1336, 0.0448], ["Ge", 0.6278, 0.8726, 0.0533], ["Ge", 0.8778, 0.6212, 0.0405], ["Ge", 0.0223, 0.2831, 0.0027], ["Ge", 0.2776, 0.9763, 0.9983], ["Ge", 0.9544, 0.776, 0.9863], ["Ge", 0.2823, 0.537, 0.9843], ["Ge", 0.5861, 0.2105, 0.9693], ["Ge", 0.7624, 0.9911, 0.0124], ["Ge", 0.4975, 0.769, 0.003], ["Ge", 0.7832, 0.4644, 0.9953], ["O", 0.2363, 0.9675, 0.9411], ["O", 0.3996, 0.4569, 0.9555], ["O", 0.1195, 0.2239, 0.9622], ["Lu", 0.3378, 0.7889, 0.915], ["O", 0.2707, 0.8006, 0.7753], ["O", 0.8523, 0.7382, 0.7096], ["O", 0.6025, 0.0102, 0.6545], ["Lu", 0.9122, 0.4158, 0.6118], ["O", 0.5701, 0.4568, 0.866], ["Lu", 0.2355, 0.2625, 0.6327], ["O", 0.2451, 0.6653, 0.9527], ["Lu", 0.2024, 0.945, 0.8124], ["Lu", 0.5298, 0.1946, 0.6602], ["O", 0.1919, 0.5903, 0.5618], ["O", 0.5413, 0.6048, 0.606], ["O", 0.9163, 0.5158, 0.5535], ["Lu", 0.9388, 0.7629, 0.64], ["O", 0.7135, 0.2652, 0.5054], ["O", 0.7975, 0.3861, 0.8526], ["Lu", 0.9592, 0.8966, 0.7415], ["O", 0.1788, 0.7619, 0.504], ["Lu", 0.0971, 0.079, 0.9181], ["Lu", 0.2068, 0.3985, 0.5415], ["O", 0.3227, 0.5806, 0.7939], ["O", 0.6091, 0.693, 0.7999], ["O", 0.365, 0.8797, 0.48], ["Lu", 0.7521, 0.4787, 0.5257], ["O", 0.8376, 0.8886, 0.9736], ["Lu", 0.7266, 0.379, 0.725], ["Lu", 0.7239, 0.0877, 0.7433], ["O", 0.706, 0.6783, 0.5198], ["O", 0.5185, 0.3827, 0.6567], ["O", 0.1421, 0.2372, 0.4948], ["O", 0.8071, 0.0837, 0.5809], ["O", 0.073, 0.8245, 0.6904], ["O", 0.6204, 0.9138, 0.7488], ["Lu", 0.2631, 0.1149, 0.72], ["Lu", 0.9768, 0.8153, 0.8663], ["Lu", 0.9893, 0.2094, 0.719], ["Lu", 0.7878, 0.0131, 0.6428], ["Lu", 0.246, 0.7506, 0.7078], ["O", 0.8025, 0.8741, 0.8689], ["O", 0.9165, 0.1067, 0.9325], ["O", 0.275, 0.2091, 0.5631], ["O", 0.0291, 0.5511, 0.8447], ["Lu", 0.4649, 0.2138, 0.7816], ["O", 0.9037, 0.3777, 0.6873], ["Lu", 0.6451, 0.255, 0.8525], ["Lu", 0.3932, 0.0659, 0.5758], ["O", 0.9887, 0.7651, 0.5739], ["Lu", 0.2022, 0.2566, 0.8278], ["O", 0.906, 0.3675, 0.971], ["O", 0.2924, 0.9351, 0.6966], ["O", 0.4988, 0.746, 0.6999], ["O", 0.3552, 0.1183, 0.6411], ["O", 0.8779, 0.0454, 0.7025], ["Lu", 0.8861, 0.9155, 0.558], ["Lu", 0.4209, 0.7355, 0.8151], ["Lu", 0.6102, 0.7664, 0.579], ["O", 0.5182, 0.7233, 0.9485], ["O", 0.8284, 0.9708, 0.7861], ["O", 0.1661, 0.4572, 0.956], ["O", 0.6923, 0.2167, 0.6945], ["Lu", 0.6668, 0.7273, 0.734], ["O", 0.4976, 0.0649, 0.5112], ["Lu", 0.1065, 0.1369, 0.5514], ["O", 0.3655, 0.8993, 0.8532], ["Lu", 0.8696, 0.2741, 0.9076], ["O", 0.3081, 0.5699, 0.6882], ["O", 0.7043, 0.9107, 0.5258], ["O", 0.2307, 0.7561, 0.631], ["Lu", 0.242, 0.4453, 0.7408], ["O", 0.7148, 0.5191, 0.9493], ["Lu", 0.2742, 0.7989, 0.5657], ["O", 0.0158, 0.2521, 0.855], ["O", 0.0562, 0.9851, 0.8585], ["Lu", 0.0386, 0.6428, 0.5283], ["Lu", 0.4175, 0.0754, 0.8865], ["Lu", 0.1983, 0.5695, 0.6294], ["O", 0.7276, 0.4066, 0.5874], ["O", 0.5409, 0.2026, 0.587], ["O", 0.394, 0.8755, 0.9823], ["O", 0.6573, 0.0602, 0.9746], ["O", 0.0961, 0.4934, 0.4887], ["O", 0.8367, 0.4999, 0.7695], ["Lu", 0.5331, 0.4101, 0.5892], ["Lu", 0.6872, 0.5131, 0.8169], ["O", 0.4176, 0.6426, 0.8743], ["Lu", 0.9523, 0.3988, 0.8126], ["O", 0.2611, 0.3017, 0.6989], ["O", 0.4484, 0.8644, 0.575], ["O", 0.8653, 0.3959, 0.4687], ["O", 0.5455, 0.4681, 0.5176], ["Lu", 0.15, 0.955, 0.6451], ["O", 0.766, 0.831, 0.6139], ["O", 0.5905, 0.0074, 0.8809], ["O", 0.3405, 0.372, 0.4829], ["O", 0.9705, 0.9501, 0.6224], ["O", 0.2121, 0.978, 0.5768], ["O", 0.2429, 0.4039, 0.8733], ["O", 0.8947, 0.8333, 0.4837], ["O", 0.305, 0.4228, 0.6028], ["O", 0.0684, 0.3083, 0.5884], ["O", 0.4459, 0.1895, 0.9432], ["Lu", 0.4981, 0.5677, 0.6719], ["O", 0.6799, 0.2485, 0.9237], ["O", 0.9868, 0.7238, 0.9322], ["O", 0.0722, 0.0544, 0.763], ["O", 0.6089, 0.3664, 0.7833], ["O", 0.0029, 0.5721, 0.6447], ["O", 0.1183, 0.1307, 0.6701], ["O", 0.0918, 0.332, 0.7687], ["O", 0.3346, 0.3488, 0.7882], ["Lu", 0.2789, 0.3086, 0.9333], ["O", 0.0314, 0.8087, 0.7987], ["Lu", 0.6604, 0.1238, 0.5431], ["Lu", 0.6695, 0.9371, 0.8231], ["Lu", 0.9339, 0.1014, 0.819], ["Lu", 0.3935, 0.4586, 0.8408], ["O", 0.6185, 0.1165, 0.8], ["O", 0.8573, 0.2268, 0.7694], ["Lu", 0.1445, 0.6583, 0.8049], ["Lu", 0.9397, 0.5619, 0.7142], ["O", 0.1736, 0.7391, 0.8695], ["O", 0.1083, 0.5915, 0.7398], ["Lu", 0.4863, 0.935, 0.6991], ["O", 0.2416, 0.1619, 0.8865], ["O", 0.4543, 0.2354, 0.8514], ["O", 0.4576, 0.1203, 0.7214], ["O", 0.7934, 0.1352, 0.8614], ["Lu", 0.7587, 0.0104, 0.9147], ["O", 0.0023, 0.0183, 0.5133], ["Lu", 0.1121, 0.5865, 0.9084], ["O", 0.2936, 0.1068, 0.7918], ["O", 0.6605, 0.5508, 0.7076], ["Lu", 0.5442, 0.5493, 0.9255]]}, "structure_after_r2scan": {"lattice_angstrom": [[11.361, 0.0, 0.0], [0.0, 11.361, 0.0], [0.0, 0.0, 30.88]], "sites_fractional": [["Ge", 0.9779, 0.9707, 0.4637], ["Ge", 0.2453, 0.2811, 0.4541], ["Ge", 0.9904, 0.488, 0.4487], ["Ge", 0.2628, 0.7902, 0.457], ["Ge", 0.4697, 0.0, 0.4669], ["Ge", 0.769, 0.2821, 0.4554], ["Ge", 0.4751, 0.4705, 0.4676], ["Ge", 0.7301, 0.8223, 0.4892], ["Ge", 0.1205, 0.3784, 0.4032], ["Ge", 0.3672, 0.1312, 0.4168], ["Ge", 0.1196, 0.8812, 0.4103], ["Ge", 0.3748, 0.6271, 0.4219], ["Ge", 0.6173, 0.3798, 0.4126], ["Ge", 0.8738, 0.121, 0.4179], ["Ge", 0.6194, 0.8869, 0.4229], ["Ge", 0.8563, 0.6452, 0.4207], ["Ge", 0.9957, 0.2408, 0.3663], ["Ge", 0.2493, 0.0067, 0.3674], ["Ge", 0.9925, 0.7438, 0.3687], ["Ge", 0.2564, 0.509, 0.3672], ["Ge", 0.4968, 0.2477, 0.3682], ["Ge", 0.7469, 0.0, 0.3705], ["Ge", 0.5028, 0.7494, 0.3729], ["Ge", 0.754, 0.508, 0.3691], ["Ge", 0.125, 0.125, 0.3219], ["Ge", 0.375, 0.375, 0.3219], ["Ge", 0.125, 0.625, 0.3219], ["Ge", 0.375, 0.875, 0.3219], ["Ge", 0.625, 0.125, 0.3219], ["Ge", 0.875, 0.375, 0.3219], ["Ge", 0.625, 0.625, 0.3219], ["Ge", 0.875, 0.875, 0.3219], ["Ge", 0.0, 0.0, 0.2759], ["Ge", 0.25, 0.25, 0.2759], ["Ge", 0.0, 0.5, 0.2759], ["Ge", 0.25, 0.75, 0.2759], ["Ge", 0.5, 0.0, 0.2759], ["Ge", 0.75, 0.25, 0.2759], ["Ge", 0.5, 0.5, 0.2759], ["Ge", 0.75, 0.75, 0.2759], ["Ge", 0.125, 0.375, 0.2299], ["Ge", 0.375, 0.125, 0.2299], ["Ge", 0.125, 0.875, 0.2299], ["Ge", 0.375, 0.625, 0.2299], ["Ge", 0.625, 0.375, 0.2299], ["Ge", 0.875, 0.125, 0.2299], ["Ge", 0.625, 0.875, 0.2299], ["Ge", 0.875, 0.625, 0.2299], ["Ge", 0.0, 0.25, 0.1839], ["Ge", 0.25, 0.0, 0.1839], ["Ge", 0.0, 0.75, 0.1839], ["Ge", 0.25, 0.5, 0.1839], ["Ge", 0.5, 0.25, 0.1839], ["Ge", 0.75, 0.0, 0.1839], ["Ge", 0.5, 0.75, 0.1839], ["Ge", 0.75, 0.5, 0.1839], ["Ge", 0.125, 0.125, 0.138], ["Ge", 0.375, 0.375, 0.138], ["Ge", 0.125, 0.625, 0.138], ["Ge", 0.375, 0.875, 0.138], ["Ge", 0.625, 0.125, 0.138], ["Ge", 0.875, 0.375, 0.138], ["Ge", 0.625, 0.625, 0.138], ["Ge", 0.875, 0.875, 0.138], ["Ge", 0.0079, 0.9973, 0.0913], ["Ge", 0.2517, 0.2456, 0.0915], ["Ge", 0.0035, 0.5025, 0.092], ["Ge", 0.2447, 0.7496, 0.0898], ["Ge", 0.4924, 0.0056, 0.0925], ["Ge", 0.7554, 0.2456, 0.0914], ["Ge", 0.5074, 0.4886, 0.0885], ["Ge", 0.7551, 0.7411, 0.0927], ["Ge", 0.1586, 0.4067, 0.0504], ["Ge", 0.3938, 0.144, 0.0412], ["Ge", 0.1217, 0.8749, 0.0387], ["Ge", 0.3853, 0.6283, 0.0476], ["Ge", 0.6374, 0.3567, 0.0378], ["Ge", 0.9033, 0.1424, 0.047], ["Ge", 0.6297, 0.8761, 0.0542], ["Ge", 0.8802, 0.6264, 0.0416], ["Ge", 0.0268, 0.294, 0.005], ["Ge", 0.2829, 0.9842, 0.0013], ["Ge", 0.9569, 0.7833, 0.9901], ["Ge", 0.2955, 0.5484, 0.9829], ["Ge", 0.5846, 0.2213, 0.9733], ["Ge", 0.7662, 0.0019, 0.0183], ["Ge", 0.5001, 0.7729, 0.0049], ["Ge", 0.7869, 0.4731, 0.9962], ["O", 0.2439, 0.9831, 0.9436], ["O", 0.4103, 0.4705, 0.9512], ["O", 0.1267, 0.2334, 0.9656], ["Lu", 0.3386, 0.7987, 0.9164], ["O", 0.2546, 0.8181, 0.7769], ["O", 0.8423, 0.7447, 0.7124], ["O", 0.5783, 0.0396, 0.6309], ["Lu", 0.9099, 0.4406, 0.6095], ["O", 0.567, 0.4709, 0.858], ["Lu", 0.2352, 0.2854, 0.633], ["O", 0.2482, 0.6737, 0.9527], ["Lu", 0.1948, 0.9648, 0.8126], ["Lu", 0.5275, 0.2198, 0.6581], ["O", 0.1872, 0.6114, 0.5625], ["O", 0.5422, 0.6306, 0.6137], ["O", 0.9064, 0.5482, 0.5532], ["Lu", 0.9322, 0.7808, 0.6421], ["O", 0.7128, 0.2705, 0.508], ["O", 0.7884, 0.3893, 0.8492], ["Lu", 0.9452, 0.8985, 0.745], ["O", 0.1745, 0.7813, 0.5036], ["Lu", 0.0986, 0.0908, 0.9207], ["Lu", 0.21, 0.4214, 0.5413], ["O", 0.3174, 0.5986, 0.7941], ["O", 0.5934, 0.7818, 0.8005], ["O", 0.3681, 0.8866, 0.4836], ["Lu", 0.7487, 0.5014, 0.5234], ["O", 0.8429, 0.9003, 0.9788], ["Lu", 0.7051, 0.3919, 0.7096], ["Lu", 0.7174, 0.1086, 0.7488], ["O", 0.6963, 0.6998, 0.5235], ["O", 0.5559, 0.4099, 0.6632], ["O", 0.1455, 0.2576, 0.4973], ["O", 0.8077, 0.1061, 0.5866], ["O", 0.068, 0.8378, 0.6942], ["O", 0.6415, 0.9486, 0.7211], ["Lu", 0.2765, 0.1356, 0.7173], ["Lu", 0.978, 0.8198, 0.8713], ["Lu", 0.9934, 0.1949, 0.7264], ["Lu", 0.7719, 0.0341, 0.6488], ["Lu", 0.2494, 0.7725, 0.7084], ["O", 0.8076, 0.8867, 0.8763], ["O", 0.9179, 0.1247, 0.9357], ["O", 0.2732, 0.2256, 0.567], ["O", 0.0262, 0.552, 0.8459], ["Lu", 0.4615, 0.218, 0.7838], ["O", 0.8729, 0.4146, 0.6796], ["Lu", 0.6408, 0.2597, 0.8553], ["Lu", 0.3931, 0.0791, 0.5797], ["O", 0.9937, 0.7895, 0.577], ["Lu", 0.2, 0.2712, 0.8291], ["O", 0.9096, 0.3763, 0.9729], ["O", 0.29, 0.9543, 0.6966], ["O", 0.4799, 0.7719, 0.7017], ["O", 0.3537, 0.1368, 0.6451], ["O", 0.8769, 0.0528, 0.7082], ["Lu", 0.8855, 0.941, 0.562], ["Lu", 0.4087, 0.7619, 0.8155], ["Lu", 0.6055, 0.791, 0.5824], ["O", 0.5202, 0.7262, 0.9507], ["O", 0.8122, 0.9746, 0.7897], ["O", 0.1761, 0.4648, 0.9598], ["O", 0.6991, 0.2091, 0.6882], ["Lu", 0.654, 0.7662, 0.735], ["O", 0.496, 0.075, 0.5162], ["Lu", 0.105, 0.1599, 0.5526], ["O", 0.3551, 0.9165, 0.8553], ["Lu", 0.8669, 0.2882, 0.9083], ["O", 0.3019, 0.5872, 0.6905], ["O", 0.704, 0.9314, 0.5318], ["O", 0.2262, 0.7761, 0.6334], ["Lu", 0.2424, 0.4569, 0.7426], ["O", 0.722, 0.5243, 0.9488], ["Lu", 0.2621, 0.8187, 0.5666], ["O", 0.0123, 0.2584, 0.8568], ["O", 0.0568, 0.9893, 0.863], ["Lu", 0.0307, 0.6694, 0.5274], ["Lu", 0.415, 0.0832, 0.8904], ["Lu", 0.1941, 0.5917, 0.6297], ["O", 0.7242, 0.4317, 0.5855], ["O", 0.5287, 0.2448, 0.5878], ["O", 0.393, 0.8771, 0.9855], ["O", 0.6613, 0.0766, 0.981], ["O", 0.0908, 0.5101, 0.4923], ["O", 0.835, 0.4927, 0.7648], ["Lu", 0.5343, 0.4421, 0.5901], ["Lu", 0.675, 0.4979, 0.8016], ["O", 0.4248, 0.6638, 0.874], ["Lu", 0.9457, 0.4, 0.8107], ["O", 0.288, 0.3229, 0.6985], ["O", 0.4352, 0.8775, 0.5803], ["O", 0.8648, 0.4043, 0.4722], ["O", 0.5425, 0.4893, 0.519], ["Lu", 0.1396, 0.9726, 0.6475], ["O", 0.7585, 0.8469, 0.6197], ["O", 0.587, 0.0104, 0.8911], ["O", 0.3424, 0.3862, 0.4843], ["O", 0.9594, 0.9688, 0.6283], ["O", 0.2057, 0.9987, 0.5804], ["O", 0.2363, 0.4205, 0.8761], ["O", 0.8936, 0.845, 0.489], ["O", 0.3131, 0.4454, 0.605], ["O", 0.0711, 0.3356, 0.5899], ["O", 0.445, 0.1994, 0.9474], ["Lu", 0.4883, 0.5895, 0.6784], ["O", 0.6749, 0.2648, 0.9276], ["O", 0.9907, 0.7294, 0.9368], ["O", 0.0599, 0.0553, 0.7691], ["O", 0.6181, 0.3382, 0.7749], ["O", 0.0044, 0.5917, 0.6452], ["O", 0.1213, 0.1517, 0.674], ["O", 0.0971, 0.3332, 0.7689], ["O", 0.3388, 0.3652, 0.7917], ["Lu", 0.283, 0.3189, 0.9341], ["O", 0.0144, 0.8119, 0.8028], ["Lu", 0.6543, 0.1429, 0.551], ["Lu", 0.6658, 0.9393, 0.8328], ["Lu", 0.926, 0.1002, 0.8247], ["Lu", 0.3835, 0.4845, 0.8431], ["O", 0.6032, 0.1061, 0.8054], ["O", 0.8648, 0.2263, 0.7757], ["Lu", 0.1334, 0.6677, 0.8055], ["Lu", 0.9344, 0.5739, 0.7136], ["O", 0.1738, 0.739, 0.8717], ["O", 0.0989, 0.589, 0.7432], ["Lu", 0.4824, 0.9586, 0.6839], ["O", 0.2392, 0.1751, 0.8878], ["O", 0.4521, 0.2401, 0.8545], ["O", 0.4694, 0.1309, 0.7207], ["O", 0.7856, 0.1418, 0.8665], ["Lu", 0.761, 0.0213, 0.9215], ["O", 0.003, 0.0349, 0.5155], ["Lu", 0.1166, 0.5855, 0.9086], ["O", 0.2869, 0.1235, 0.7902], ["O", 0.6202, 0.5714, 0.7316], ["Lu", 0.5565, 0.5613, 0.9211]]}, "definitions": "The barrier for holes is the channel's valence edge less the insulator's, and that for electrons is the insulator's conduction edge less the channel's. By our own rule, the glass's valence edge passes over one filled level for every 20 anions, which in oxides usually puts it 0.2 to 0.7 eV under the highest, and with nitrogen can put it further. Its conduction edge passes over up to as many empty levels that are spread over fewer than ten atoms.", "run_times": ["r²SCAN and HSE06 on the channel's crystal in our DFT code (8 atoms): 44 s on 16 vCPUs (Intel Xeon).", "melt, quench and vibrations of the glass with PET-MAD, 6 runs (100 atoms): 776 to 1,995 s each on 4 vCPUs (AMD EPYC, Intel Xeon).", "r²SCAN relaxation of the glass in our DFT code, 6 runs (100 atoms): 135 to 831 s each on 16 vCPUs (AMD EPYC).", "levels of the glass in our DFT code, once with HSE06 and twice with dielectric-dependent PBE0, 6 runs (100 atoms): 531 to 915 s each on 16 vCPUs (AMD EPYC, Intel Xeon).", "melt and quench of the insulator on the channel with PET-MAD, 10 runs (224 atoms): 529 to 1,163 s each on 16 vCPUs (AMD EPYC, Intel Xeon).", "r²SCAN relaxation of the stack in our DFT code, 10 runs (224 atoms): 312 to 574 s each on 16 vCPUs (AMD EPYC, Intel Xeon)."]}